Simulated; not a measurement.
{"formula": "Hf2Cr3Ir", "space_group": "P6_3/mmc", "property": "optical response and colour of a metal", "method": {"name": "r²SCAN", "program": "dft", "known_error": "In our tests on 21 metals, its reflectance near 633 nm missed the measured one by 4 percentage points in the median, but by 19 to 28 in copper, TiN and AuAl₂, and in an earlier test by 38 in VN."}, "notes": ["The spectrum is that of independent particles, without local fields or spin–orbit coupling. The free electrons' damping isn't calculated, but taken as 0.1 eV. The transitions between bands are smeared by 0.1 eV, and their lifetimes, which would smooth peaks and dips, are left out.", "A reflectance is a flat surface's at normal incidence, and the colour is that of its mirror reflection in daylight. They and ε are means over polarisations. The film is free-standing and has that mean ε, and the sunlight is AM1.5G. The sphere is far smaller than the wavelength, and a value for a range is a mean over photon energy.", "These are the figures of the magnetic order that is given, and can change much with that order. The plasma energy and colour can be far off if the moments are false. Its magnetic order, with its orbitals, has less symmetry than the structure, and so adds to any difference between polarisations. Domains, or warmth, would average that part out.", "The lowest plasmon is taken as the first energy at which ε₁ rises through zero with an ε₂ under 2, or under 5 if that zero is sharp. The strongest peak of energy loss can lie far higher. Over 8 eV ε₁ often grazes zero, so the plasmon can be many eV wide, and another zero could have counted. Its energy hasn't been tested against measurement.", "The remaining notes are on the crystal's structure and ground state.", "r²SCAN puts the magnetic metals Cr, Fe and Co too low in energy beside many of their compounds, so one that has been made can seem unstable, most of all where that element is among its competing phases.", "A non-collinear magnetic order, of which none was calculated, may be lower.", "r²SCAN can give a metal moments that are too large, or that the real one lacks, and can choose the wrong order."], "caution": "The crystal's structure or ground state is in some doubt; see the notes after the results.", "values": {"unscreened_plasma_energy_of_free_electrons_eV": 2.35, "polarisation_of_plasmon_and_onset": "none, as they are those of the mean ε", "lowest_plasmon_eV": 19.34, "interband_onset_eV": null, "reflectance_percent": {"450 nm": 56, "550 nm": 56, "633 nm": 57, "650 nm": 57}, "permittivity_at_633_nm": {"ε1": 4.1, "ε2": 27}, "interband_ε2": {"0.5 eV": 64, "0.75 eV": 54, "1 eV": 45, "1.25 eV": 37, "1.5 eV": 33, "2 eV": 27, "3 eV": 19, "5 eV": 9.9}, "colour_CIELAB": {"L*": 80, "a*": 0, "b*": 0, "C*": 1}, "sunlight_absorbed_by_an_opaque_piece_percent": 41, "daylight_through_a_10_nm_film_percent": 17, "width_of_hyperbolic_range_eV": null, "absorption_of_a_small_sphere_in_water_um2_per_um3": {"400 to 700 nm": 11, "700 to 1350 nm": 3.8}, "mean_interband_ε2_from_800_to_2500_nm": 45}, "structure": {"cell": {"a": 5.05, "c": 8.583}, "sites": [["Hf", "4f", "1/3", "2/3", 0.0656], ["Cr", "6h", 0.8279, 0.6558, 0.25], ["Ir", "2a", 0, 0, 0]], "relaxed_in": "r²SCAN", "starting_structure": "a calculated one, made by putting other elements into a structure from the Materials Project or the Crystallography Open Database and relaxing it with the learned potential PET-OMat"}, "ground_state": {"method": "r²SCAN", "program": "dft", "energy_above_hull_meV_per_atom": 106, "magnetic_order": "ferrimagnetic"}, "notes_on_the_results": {"notes": ["The free electrons' plasma energy is 2.35 eV (2.3 across c and 2.4 along c). The mean ε₁ first rises through zero at 0.27 eV, but with an ε₂ of 111 that is too damped to count as a plasmon. The lowest zero that is sharp, or has little loss, is the plasmon at 19.34 eV.", "The mean ε₂ of the transitions between bands is already over 1 at 0.3 eV, the lowest energy that is looked at, so no onset is given. A clear window, in which it stays under 1 just above the plasmon, is looked for only where the plasmon lies under 5 eV.", "At 633 nm, by axis, ε is 7.1 + 27i across c and −2.0 + 26i along c. Depending on the polarisation, it reflects 55% across c and 59% along c, a contrast of 4 points.", "The absorption of a small sphere of it in water has no strong, clear peak between 0.5 and 5 eV, but rises to 53 μm² per μm³ by 5 eV. The sphere's plasmon needs ε₁ near −3.5 and a small ε₂.", "From 1.56 eV to 2.81 eV, ε₁ is negative for one polarisation and positive for another. But to count as hyperbolic it has to be larger in size than ε₂ in both, and no such range is 0.05 eV wide. Within that stretch it comes nearest at 2.00 eV, where ε is 6.7 + 27i across c and −2.1 + 25i along c.", "The order of its spins splits polarisations that the structure makes alike, so its contrast between polarisations and any hyperbolic range may owe something to that order, and aren't given as values.", "The remaining notes are on the crystal's structure and ground state.", "In its magnetic order, a distortion strains the crystal by up to 2.6% and shifts atoms by up to 0.03 Å, which is averaged out in the structure that is given."]}, "run_times": {"this_property": ["r²SCAN single point with independent-particle optics (12 atoms, 600 k-points, 233 bands, k·p interpolation between the k-points, spin-polarised): 4.0 min on 16 vCPUs (AMD EPYC)."]}}